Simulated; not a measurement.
{"formula": "C9H3Cl3N4O5", "space_group": "P2_1", "property": "effective masses", "method": {"name": "r²SCAN+rVV10 without spin–orbit coupling or phonons, as the bare bands' conductivity masses, averaged over each edge's carriers at 300 K", "program": "The DFT code and BoltzTraP2 26.3.1"}, "notes": ["A carrier's mass is the harmonic mean over directions.", "The distance to the next band is the least at one k-point, among the states within 0.1 eV of the edge.", "A density-of-states mass gives the effective density of states at 300 K, and can lie under the conductivity mass where a band isn't parabolic.", "Values are capped at 50 mₑ. A heavier mass is only rough, and the interpolation's noise can make it far too light.", "Coordinates of k are in the reciprocal axes of the conventional cell.", "The remaining notes are on the crystal's structure and ground state.", "In a crystal of molecules, the gap in r²SCAN+rVV10 was typically 35 to 45% narrower than by G₀W₀ in our tests."], "structure": {"cell": {"a": 5.319, "b": 10.477, "c": 11.17, "beta": 100.88}, "sites": [["C", "2a", 0.0082, 0, 0.4334], ["C", "2a", 0.0072, 0.5596, 0.4576], ["C", "2a", 0.0509, 0.3378, 0.9066], ["C", "2a", 0.0723, 0.7419, 0.0229], ["C", "2a", 0.1705, 0.4587, 0.7821], ["C", "2a", 0.179, 0.5258, 0.6688], ["C", "2a", 0.2009, 0.6438, 0.4452], ["C", "2a", 0.3768, 0.6108, 0.6607], ["C", "2a", 0.3832, 0.6669, 0.5491], ["H", "2a", 0.1613, 0.9335, 0.4279], ["H", "2a", 0.2093, 0.6888, 0.3588], ["H", "2a", 0.4755, 0.1322, 0.2612], ["O", "2a", 0.1705, 0.0843, 0.7457], ["O", "2a", 0.2361, 0.2687, 0.3715], ["O", "2a", 0.2638, 0.3942, 0.965], ["O", "2a", 0.3598, 0.9567, 0.6386], ["O", "2a", 0.3984, 0.2964, 0.5628], ["N", "2a", 0.0179, 0.8727, 0.2059], ["N", "2a", 0.1886, 0.0314, 0.6503], ["N", "2a", 0.3444, 0.4746, 0.8811], ["N", "2a", 0.4016, 0.2511, 0.4618], ["Cl", "2a", 0.1745, 0.8203, 0.8989], ["Cl", "2a", 0.1643, 0.1258, 0.0352], ["Cl", "2a", 0.3337, 0.6701, 0.1196]], "relaxed_in": "r²SCAN+rVV10", "starting_structure": "a measured one from the Crystallography Open Database"}, "values": {"electron_mass_mₑ": 5.1, "electron_masses_by_direction_mₑ": {"along b": 2.4, "along a": 5.7, "normal to the ab plane": "over 50"}, "electron_density_of_states_mass_mₑ": 5.5, "effective_density_of_conduction_states_at_300_K_per_cm3": 3.2e+20, "conduction_bottom_at": "zone-boundary point k = (0, 0, 0.5)", "distance_to_the_next_conduction_band_eV": 0.07, "hole_mass_mₑ": 9.8, "hole_masses_by_direction_mₑ": {"along b": 7.2, "along c": 7.4, "normal to the bc plane": 31}, "hole_density_of_states_mass_mₑ": 7.4, "effective_density_of_valence_states_at_300_K_per_cm3": 5e+20, "valence_top_at": "zone-boundary point k = (0.5, 0, 0)", "distance_to_the_next_valence_band_eV": 0.0}, "ground_state": {"method": "r²SCAN+rVV10", "program": "dft", "energy_above_hull_meV_per_atom": 530, "magnetic_order": "none"}, "notes_on_the_results": {"notes": ["Electrons, whose edge lies at the zone-boundary point k = (0, 0, 0.5): 2.43 mₑ along b, 5.73 along a and 370 normal to the ab plane, with a harmonic mean of 5.10. Their density-of-states mass, with all bands and valleys, is 5.51 mₑ. At the edge's own wavevector, the next band lies 0.27 eV higher. Among the states within 0.1 eV of the edge, that vertical distance falls to about 0.07 eV."], "on_the_method": {"known_error": "We have no test on crystals of molecules or on bands as narrow as its electrons' and holes', whose masses depend strongly on the functional, and whose real carriers often hop as small polarons."}}, "run_times": {"this_property": ["r²SCAN+rVV10 single point with band energies, 5 runs (48 atoms, 16 k-points): from 15 s (bands at 33 k-points) to 2.7 min (bands at 320 k-points) on 16 vCPUs, summing to 8.9 min.", "BoltzTraP2, band interpolation and Boltzmann transport (48 atoms, 8 bands, 456 irreducible k-points): 3 s on 4 vCPUs (Intel Xeon).", "Together these used 2.4 vCPU-hours."]}}